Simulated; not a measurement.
{"formula": "CaCuV2O7", "space_group": "P2/c", "property": "magnetic ground state among collinear orders", "method": {"name": "r²SCAN+U (U = 3 eV on Cu and 1 eV on V)", "program": "dft", "known_error": "It can choose the wrong order, or give one to a crystal that really has none, and on three antiferromagnets of divalent Cu in our tests, r²SCAN with a U made the strongest coupling 1.3 to 1.9 times the measured one. Its competing phases and elements may have used one too. Put on one zero, their energies agreed within 0.13 meV per atom in nine of ten, but about one magnetic run in fifty ended in another state."}, "notes": ["The moments are spins alone, and a site's is that within a sphere whose radius is about 0.4 of its atom's shortest bond.", "A label such as Cu1 counts that element's sites, in the structure's order.", "In our tests on ten oxides and oxychlorides of divalent Cu, the gap in r²SCAN with a U missed measured ones by 0.4 eV on average, and was from 1.0 too narrow to 0.4 too wide."], "caution": "Some of these results are doubtful; see the notes after them.", "structure": {"cell": {"a": 10.068, "b": 8.857, "c": 10.19, "beta": 91.51}, "sites": [["Ca", "2e", 0, 0.0657, 0.25], ["Ca", "4g", 0.3211, 0.4451, 0.9325], ["Cu", "2e", 0, 0.4432, 0.25], ["Cu", "4g", 0.3071, 0.065, 0.91], ["V", "4g", 0.0216, 0.2948, 0.5411], ["V", "4g", 0.3346, 0.204, 0.2116], ["V", "4g", 0.3368, 0.2529, 0.6174], ["O", "2f", 0.5, 0.147, 0.25], ["O", "4g", 0.0045, 0.124, 0.599], ["O", "4g", 0.02, 0.2856, 0.1228], ["O", "4g", 0.079, 0.4184, 0.8774], ["O", "4g", 0.1907, 0.3543, 0.5599], ["O", "4g", 0.2311, 0.0747, 0.283], ["O", "4g", 0.3081, 0.3744, 0.2697], ["O", "4g", 0.308, 0.2164, 0.0449], ["O", "4g", 0.3286, 0.2273, 0.7841], ["O", "4g", 0.3514, 0.091, 0.5347], ["O", "4g", 0.4514, 0.3793, 0.5754]], "relaxed_in": "r²SCAN+U (U = 3 eV on Cu and 1 eV on V)", "starting_structure": "a measured one from the Crystallography Open Database"}, "values": {"magnetic_order": "antiferromagnetic", "kind_of_order_is_decided_in_this_method": false, "net_moment_μB_per_formula_unit": 0.0, "site_moments_μB": {"Cu1": [0.7, -0.7], "Cu2": [0.71, -0.71], "O3": [0.05, -0.05], "O4": [0.04, -0.04], "O6": [0.04, -0.04], "O8": [0.05, -0.05], "O9": [0.05, -0.05], "O10": [0.03, -0.03]}, "list_of_orders": [{"order": "the ground state's order (spins opposed in all of the Cu2–Cu2 pairs at 4.41 Å, none at 5.14 Å and none of the Cu1–Cu2 pairs at 5.56 Å)", "energy_meV_per_magnetic_atom": -1.3}, {"order": "spins opposed in none of the Cu2–Cu2 pairs at 4.41 Å, all at 5.14 Å and none of the Cu1–Cu2 pairs at 5.56 Å", "energy_meV_per_magnetic_atom": -1.3}, {"order": "spins opposed in none of the Cu2–Cu2 pairs at 4.41 Å, all at 5.14 Å and half of the Cu1–Cu2 pairs at 5.56 Å", "energy_meV_per_magnetic_atom": -1.2}, {"order": "parallel spins", "energy_meV_per_magnetic_atom": 0}]}, "ground_state": {"method": "r²SCAN+U", "program": "dft", "energy_above_hull_meV_per_atom": 4}, "notes_on_the_results": {"notes": ["By their coarse meshes of k-points, the list's energies can be several meV off.", "The magnetic order is undecided, since the lowest states are too close to rank with confidence. One of them has a net moment of 0.3 μB per formula unit, and the values are for another. Spins are opposed in all of the Cu2–Cu2 pairs at 4.41 Å and in none at 5.14 Å. The spins form alternating (111) layers, 2.0 to 3.5 Å apart.", "This is the lowest state found from 27 collinear starts. The list's distances and energies, per Cu, are from rougher runs with fewer k-points, on the structure relaxed from parallel spins. With the full k-points, and relaxed only where that promised a gain, this state lies 1.3 meV per Cu below parallel spins. Relaxing this order promised next to no gain, so its structure is the one to which the parallel start relaxed. In the rougher runs, an opposed order at −1.3 meV per Cu has a gap in r²SCAN+U that is 0.26 eV wider than parallel spins'. The list leaves out further states, from −1.2 up.", "The electrons with a U may settle in several states, and this is the lowest that a search found in this cell."]}}